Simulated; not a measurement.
{"property": "core-level binding energies and their shifts (XPS)", "surface": "bare θ-TaN(0001), ending in Ta", "species": "MoCl5 (molybdenum pentachloride), after a reaction on the surface. It is split into Cl2Mo (bonded to the surface's Ta) and 3 × Cl (bonded to the surface's Ta). Within the adsorbate 3 Mo–Cl bonds opened.", "structure_from": "r²SCAN+rVV10 in our DFT code relaxed it, after a search with a learned potential. That search was for the whole adsorbate and met this product on the way, so other products may lie lower, and the barrier to it wasn't calculated. In that functional it lies at -10.74 eV from the clean slab and the free adsorbate.", "series": ["Core levels of the products of the adsorption of compounds of Mo on bare θ-TaN(0001), ending in Ta, changing the ligands", "Core levels of the products of the adsorption of the compounds MCl5 on bare θ-TaN(0001), ending in Ta, changing the central atom M"], "slab": "The slab was cut from the bulk crystal, with 7 atomic layers, and Ta outermost on both sides. The lowest 3 are held at the bulk's places. Here its cell has 48 Ta, 36 N, Mo and 5 Cl in all, on 0.89 nm², which makes 1.12 of the added species per nm². θ-TaN has the structure of WC, and isn't the usual hexagonal phase, ε. Barrier films are mostly cubic or amorphous. The clean face is metastable, as a rearranged form of a slab of 84 atoms lies about 2.9 eV lower in r²SCAN+rVV10.", "definition": "A binding energy is the energy that takes one electron out of that atom's core shell, with the other electrons relaxed and the nuclei held, as in the main line of an X-ray photoelectron spectrum (XPS). It counts from the Fermi level. For a shift from a gas, the clean face's work function is added. A shift is this line less the other, so that a positive one is a higher binding energy. Its initial-state part is the change in the depth of the shell's Kohn–Sham level without a hole, and its final-state part is the rest, which is negative where the hole is better screened. Satellites, multiplets and vibrations are left out.", "method": "Plane-wave PAW DFT in VASP 6.6.1, in r²SCAN, RPBE and PBEsol, all on that one structure, with a cutoff of 450 eV, real-space projectors, Gaussian smearing of 0.15 eV, a shifted 3×3 mesh, and the Coulomb kernel cut off across the vacuum. The PAW files are Ta_pv, N_GW, Mo_sv and Cl_GW. Each energy is the difference of two self-consistent total energies, with and without the hole (ΔSCF). The hole is spherical and has no spin, and the rest of the core is frozen. The runs have no spin. The electron goes to the Fermi level. Our own classical correction, for a charge and its mirror image with the calculated dipole, takes out the repulsion of the hole's periodic images. Charges are Bader's, from critic2, and count the hole's own. They're only a rough guide to a shift, since a hole makes its atom's basin swell, and the border between two atoms of one element moves easily. So a species' gain of Bader electrons overstates what the hole draws from the slab, most of all where its atom is bonded to the surface. A bond here is a distance within about 0.4 Å of the sum of two covalent radii.", "scale": "The calculation gives only differences, so each functional is made to match one measured line of each element, which no shift depends on: Mo 3d5/2 at 227.9 eV from the Fermi level in molybdenum (as given by the X-Ray Data Booklet); Cl 2p3/2 at 207.39 eV in HCl gas (as given by Beach, 1985); Ta 4f7/2 at 21.6 eV from the Fermi level in tantalum (as given by the X-Ray Data Booklet); N 1s at 405.52 eV in NH3 gas (as given by Jana and Herbert, 2023).", "known_errors": "Our lab check was on faces of metals, clean and with atoms or small molecules. r²SCAN missed 19 measured shifts of the substrate's own top atoms by 0.07 eV on average, or 20% of their mean size (RPBE by 0.06 eV and PBEsol by 0.06 eV), and by 0.1 at most, and had the right sign in 15 of the 15 of 0.2 eV or more. It missed 34 binding energies by 0.20 eV on average, or 0.05% (RPBE by 0.26 eV and PBEsol by 0.27 eV), and by 0.7 at most. In a change of those from one species or surface to another it missed by 0.29 eV, or 23% of the changes' mean size. That met our own marks. It had no case like this one, with such a species on this sort of substrate, so these values' errors may be larger. A transition metal's own line in a compound is less sure: r²SCAN missed 6 measured shifts of Ti, Cr, Fe and Co between gases by 0.45 eV on average, or 18% (HSE06 by 0.30 eV). The scale of Mo and Ta is set in a metallic crystal, and carries over to other materials less well. On such scales r²SCAN's binding energies of gases were off from measurements by -0.1 to +0.1 eV for Sn, -1.2 to -0.3 eV for Ti, -1.1 to -0.3 eV for Cr, +0.3 to +0.4 eV for Fe and +0.2 to +0.9 eV for Co (at most 0.3%), and no other element was tested. A distance between such a line and another element's has that error too, and shifts between like compounds should be surer. On the molecules by which we chose the PAW files, r²SCAN's shifts differed on average from those of all-electron PySCF, whose whole core relaxes, by 0.17 eV for Mo (3%; 4 molecules; 0.04 eV in the final-state part alone), 0.09 eV for Cl (3%; 7 molecules; 0.03 eV in the final-state part alone), 0.19 eV for Ta (6%; 3 molecules; 0.07 eV in the final-state part alone) and 0.04 eV for N (1%; 8 molecules; 0.02 eV in the final-state part alone). In tests on Al, Cu or Ru, a line moved by 0.02 eV on average and 0.07 at most with the holes twice as far apart, at the same coverage (6 holes, in PBEsol); by 0.01 eV on average and 0.02 at most with a finer k-mesh (6 holes, in PBEsol); by 0.04 eV on average and 0.14 at most with a cutoff of 600 eV and exact projectors (6 holes, in r²SCAN). At the top of a tall species the holes' distance moved one by 0.11 eV. No thicker slab of a metal was tested. No shift of a surface species from a free molecule was checked against measurements, and such a one also has the error of the face's vacuum level. The lines are for this coverage, and include the field of the species in the other cells. In three PBEsol tests outside metals, a quarter of the coverage moved a line by 0.14 to 0.37 eV, or 14 to 27% of the species' change to the vacuum level. A line also depends on its structure: bonds 0.02 Å shorter moved one molecule's Hf 4f by 0.22 eV.", "substrate": {"about": "Its own lines are of a hole in a supercell of 128 atoms of the bulk crystal, at the slab's calculated lattice. The scales' crystals have lattices of their own, so even a pure metal's line can differ a little from the one that sets its scale.", "binding_energy_eV": {"Ta 4f7/2": {"r²SCAN": 23.52, "RPBE": 23.37, "PBEsol": 23.3}, "N 1s": {"r²SCAN": 397.9, "RPBE": 398.02, "PBEsol": 398.23}}, "clean_face's_work_function_eV": {"r²SCAN": 5.14, "RPBE": 4.93, "PBEsol": 5.16}, "work_function_with_the_species_in_r²SCAN_eV": 4.93}, "lines": [{"line": "Mo 3d5/2", "atom": "Mo1", "which_is": "Mo in Cl2Mo, bonded to 2 Cl, and to 3 Ta of the surface", "atoms_like_it_with_itself": 1, "bond_lengths_ang": {"Cl": [2.31, 2.39], "surface Ta": [2.55, 2.62, 2.98]}, "height_over_the_clean_face's_outermost_heavy_atom_ang": 2.1, "binding_energy_eV": {"r²SCAN": 227.26, "RPBE": 227.24, "PBEsol": 227.26}, "shifts": [{"from": "free Mo(CO)6's Mo bonded to 6 C", "eV": {"r²SCAN": -2.44, "RPBE": -2.53, "PBEsol": -2.38}, "initial-state_part_in_r²SCAN_eV": 0.52, "final-state_part_in_r²SCAN_eV": -2.96}], "in_r²SCAN": {"bader_charge_without_and_with_the_hole_e": [0.33, -0.01], "species'_gain_of_bader_electrons_with_the_hole": 1.24, "correction_for_the_hole's_images_already_included_eV": 0.0}}, {"line": "Cl 2p3/2", "atom": "Cl2", "which_is": "Cl, bonded to 3 Ta of the surface", "atoms_like_it_with_itself": 3, "bond_lengths_ang": {"surface Ta": [2.46, 2.51, 2.56]}, "height_over_the_clean_face's_outermost_heavy_atom_ang": 1.8, "binding_energy_eV": {"r²SCAN": 200.1, "RPBE": 200.19, "PBEsol": 200.24}, "shifts": [{"from": "free HCl's Cl bonded to H", "eV": {"r²SCAN": -2.15, "RPBE": -2.26, "PBEsol": -1.99}, "initial-state_part_in_r²SCAN_eV": 1.99, "final-state_part_in_r²SCAN_eV": -4.14}], "in_r²SCAN": {"bader_charge_without_and_with_the_hole_e": [-0.66, -0.13], "species'_gain_of_bader_electrons_with_the_hole": 0.54, "range_of_the_like_atoms'_initial-state_shifts_from_this_one_eV": [-0.15, 0.01], "correction_for_the_hole's_images_already_included_eV": -0.01}}, {"line": "Cl 2p3/2", "atom": "Cl3", "which_is": "Cl in Cl2Mo, bonded to Mo, and to 3 Ta of the surface", "atoms_like_it_with_itself": 1, "bond_lengths_ang": {"Mo": [2.39], "surface Ta": [2.5, 2.58, 2.64]}, "height_over_the_clean_face's_outermost_heavy_atom_ang": 1.9, "binding_energy_eV": {"r²SCAN": 200.67, "RPBE": 200.72, "PBEsol": 200.76}, "shifts": [{"from": "free HCl's Cl bonded to H", "eV": {"r²SCAN": -1.58, "RPBE": -1.73, "PBEsol": -1.47}, "initial-state_part_in_r²SCAN_eV": 2.65, "final-state_part_in_r²SCAN_eV": -4.23}], "in_r²SCAN": {"bader_charge_without_and_with_the_hole_e": [-0.71, -0.23], "species'_gain_of_bader_electrons_with_the_hole": 0.69, "correction_for_the_hole's_images_already_included_eV": -0.01}}, {"line": "Cl 2p3/2", "atom": "Cl4", "which_is": "Cl in Cl2Mo, bonded to Mo", "atoms_like_it_with_itself": 1, "bond_lengths_ang": {"Mo": [2.31]}, "height_over_the_clean_face's_outermost_heavy_atom_ang": 4.0, "binding_energy_eV": {"r²SCAN": 197.85, "RPBE": 197.96, "PBEsol": 198.0}, "shifts": [{"from": "free HCl's Cl bonded to H", "eV": {"r²SCAN": -4.4, "RPBE": -4.5, "PBEsol": -4.23}, "initial-state_part_in_r²SCAN_eV": -0.57, "final-state_part_in_r²SCAN_eV": -3.83}], "in_r²SCAN": {"bader_charge_without_and_with_the_hole_e": [-0.6, -0.01], "species'_gain_of_bader_electrons_with_the_hole": 0.88, "correction_for_the_hole's_images_already_included_eV": -0.12}}, {"line": "Ta 4f7/2", "atom": "Ta5", "which_is": "surface Ta bonded to 3 N, and to 2 Cl of the species", "atoms_like_it_with_itself": 2, "bond_lengths_ang": {"N": [2.22, 2.24, 2.25], "species Cl": [2.51, 2.64]}, "height_over_the_clean_face's_outermost_heavy_atom_ang": 0.0, "binding_energy_eV": {"r²SCAN": 23.11, "RPBE": 23.04, "PBEsol": 23.01}, "shifts": [{"from": "the substrate's own line", "eV": {"r²SCAN": -0.41, "RPBE": -0.33, "PBEsol": -0.29}, "initial-state_part_in_r²SCAN_eV": -0.03, "final-state_part_in_r²SCAN_eV": -0.38}], "in_r²SCAN": {"bader_charge_without_and_with_the_hole_e": [1.07, 0.5], "correction_for_the_hole's_images_already_included_eV": 0.0}}, {"line": "Ta 4f7/2", "atom": "Ta6", "which_is": "surface Ta bonded to 3 N, and to Cl and Mo of the species", "atoms_like_it_with_itself": 1, "bond_lengths_ang": {"N": [2.22, 2.24, 2.25], "species Cl": [2.58], "species Mo": [2.62]}, "height_over_the_clean_face's_outermost_heavy_atom_ang": 0.0, "binding_energy_eV": {"r²SCAN": 22.57, "RPBE": 22.53, "PBEsol": 22.52}, "shifts": [{"from": "the substrate's own line", "eV": {"r²SCAN": -0.96, "RPBE": -0.84, "PBEsol": -0.79}, "initial-state_part_in_r²SCAN_eV": -0.69, "final-state_part_in_r²SCAN_eV": -0.27}], "in_r²SCAN": {"bader_charge_without_and_with_the_hole_e": [1.0, 0.33], "correction_for_the_hole's_images_already_included_eV": 0.0}}, {"line": "Ta 4f7/2", "atom": "Ta7", "which_is": "surface Ta bonded to 3 N, and to Cl and Mo of the species", "atoms_like_it_with_itself": 1, "bond_lengths_ang": {"N": [2.23, 2.26, 2.3], "species Cl": [2.56], "species Mo": [2.98]}, "height_over_the_clean_face's_outermost_heavy_atom_ang": 0.1, "binding_energy_eV": {"r²SCAN": 22.86, "RPBE": 22.81, "PBEsol": 22.8}, "shifts": [{"from": "the substrate's own line", "eV": {"r²SCAN": -0.66, "RPBE": -0.55, "PBEsol": -0.5}, "initial-state_part_in_r²SCAN_eV": -0.3, "final-state_part_in_r²SCAN_eV": -0.36}], "in_r²SCAN": {"bader_charge_without_and_with_the_hole_e": [1.08, 0.43], "correction_for_the_hole's_images_already_included_eV": 0.0}}, {"line": "Ta 4f7/2", "atom": "Ta8", "which_is": "surface Ta bonded to 3 N, and to Mo of the species", "atoms_like_it_with_itself": 1, "bond_lengths_ang": {"N": [2.23, 2.23, 2.25], "species Mo": [2.55]}, "height_over_the_clean_face's_outermost_heavy_atom_ang": 0.0, "binding_energy_eV": {"r²SCAN": 22.25, "RPBE": 22.23, "PBEsol": 22.22}, "shifts": [{"from": "the substrate's own line", "eV": {"r²SCAN": -1.27, "RPBE": -1.13, "PBEsol": -1.08}, "initial-state_part_in_r²SCAN_eV": -0.96, "final-state_part_in_r²SCAN_eV": -0.31}], "in_r²SCAN": {"bader_charge_without_and_with_the_hole_e": [0.85, 0.13], "correction_for_the_hole's_images_already_included_eV": 0.0}}, {"line": "Ta 4f7/2", "atom": "Ta9", "which_is": "surface Ta bonded to 3 N, and to Cl of the species", "atoms_like_it_with_itself": 6, "bond_lengths_ang": {"N": [2.21, 2.23, 2.24], "species Cl": [2.46]}, "height_over_the_clean_face's_outermost_heavy_atom_ang": 0.0, "binding_energy_eV": {"r²SCAN": 22.94, "RPBE": 22.88, "PBEsol": 22.86}, "shifts": [{"from": "the substrate's own line", "eV": {"r²SCAN": -0.59, "RPBE": -0.49, "PBEsol": -0.44}, "initial-state_part_in_r²SCAN_eV": -0.2, "final-state_part_in_r²SCAN_eV": -0.39}], "in_r²SCAN": {"bader_charge_without_and_with_the_hole_e": [1.04, 0.39], "range_of_the_like_atoms'_initial-state_shifts_from_this_one_eV": [-0.15, 0.1], "correction_for_the_hole's_images_already_included_eV": 0.0}}], "agreement_of_the_functionals": {"shifts_whose_sign_they_agree_on": 9, "shifts_whose_sign_they_disagree_on": 0, "their_mean_span": "0.19 eV, or 12% of the shifts' mean size"}, "clean_face's_top_atoms'_binding_energies_in_r²SCAN_eV": ["Ta bonded to 3 N, 0.0 Å deep: 22.60", "Ta bonded to 6 N, 2.9 Å deep: 23.29"], "structure": {"about": "In Å, with z along the outward normal. The atoms with lines are numbered, and the rest of the species and the slab's nearest atoms follow.", "cell_ang": [[10.15, 0.0, 0.0], [-5.075, 8.79, 0.0], [0.0, 0.0, 23.0]], "atoms": ["Mo1 0.00 0.00 0.00", "Cl2 -7.19 4.50 -0.23", "Cl3 -1.94 1.39 -0.14", "Cl4 1.19 -0.44 1.93", "Ta5 -2.78 3.03 -2.03", "Ta6 -0.24 1.59 -2.07", "Ta7 2.21 0.10 -1.99", "Ta8 -0.27 -1.43 -2.09", "Ta9 -7.93 5.97 -2.07", "Cl -4.51 2.98 -0.21", "Cl 3.23 -1.48 -0.26", "N -9.58 5.93 -3.53", "N -1.96 4.46 -3.52", "N 0.59 3.01 -3.55", "N 0.59 -2.90 -3.53", "N 0.57 0.07 -3.51", "N -7.06 7.40 -3.53", "N -1.98 1.53 -3.50", "N -7.04 4.46 -3.48", "N -4.51 2.99 -3.48", "N 3.10 1.53 -3.50", "N 3.11 -1.41 -3.48", "Ta 4.86 -1.39 -2.08", "Ta -5.35 4.49 -2.02", "Ta -2.81 0.02 -2.05", "Ta 2.25 -2.89 -2.07", "Ta -7.94 2.95 -2.06", "Ta -5.37 1.49 -2.06", "Ta -0.28 -1.40 -4.94", "Ta -0.28 1.53 -4.94", "Ta -7.89 5.93 -4.94", "Ta -2.82 2.99 -4.93", "Ta -0.29 4.48 -2.10", "Ta 2.26 0.06 -4.92"]}, "run_times": ["the ground state of a slab in VASP, in PBEsol and then RPBE and then r²SCAN (90 atoms): 1,918 s on 16 vCPUs (Intel Xeon).", "a core hole of a slab in VASP, in PBEsol and then RPBE and then r²SCAN, 9 runs (90 atoms): 1,135 to 4,133 s each on 16 vCPUs (AMD EPYC, Intel Xeon)."]}